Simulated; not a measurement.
{"formula": "CrW3O12", "space_group": "P1", "property": "band gap under pressure", "method": {"name": "r²SCAN, from cells of slightly less and more volume with the shape and atoms relaxed, at 0 K", "program": "dft", "known_error": "In our tests of r²SCAN on nine mostly stiff crystals without moments, the gap's dE/d ln V was on average 1.0 eV from the measured one and its dE/dP 7 meV per GPa, though a soft crystal's error per GPa can be many times that."}, "notes": ["The slopes leave out spin–orbit coupling, which can change them.", "The remaining notes are on the crystal's structure and ground state.", "The gap in r²SCAN is typically 20 to 30% too narrow, by our tests."], "caution": "Some of these results are doubtful; see the notes after them.", "structure": {"cell": {"a": 5.226, "b": 5.381, "c": 7.284, "alpha": 88.44, "beta": 89.94, "gamma": 90.11}, "sites": [["Cr", "1a", 0, 0, 0], ["W", "1a", 0.0127, 0.1208, 0.4999], ["W", "1a", 0.4882, 0.5011, 0.03], ["W", "1a", 0.4954, 0.623, 0.5312], ["O", "1a", 0.0766, 0.0767, 0.2668], ["O", "1a", 0.2016, 0.3456, 0.9892], ["O", "1a", 0.2163, 0.8072, 0.5711], ["O", "1a", 0.2714, 0.8592, 0.9802], ["O", "1a", 0.2862, 0.3048, 0.5644], ["O", "1a", 0.4299, 0.5905, 0.2765], ["O", "1a", 0.5778, 0.5771, 0.7829], ["O", "1a", 0.7022, 0.2602, 0.0708], ["O", "1a", 0.7228, 0.8685, 0.4945], ["O", "1a", 0.783, 0.3665, 0.4892], ["O", "1a", 0.8049, 0.7802, 0.064], ["O", "1a", 0.9179, 0.0669, 0.7876]], "relaxed_in": "r²SCAN", "starting_structure": "a calculated one from the Alexandria database"}, "values": {"gap_slope_with_pressure_meV_per_GPa": null, "gap_slope_with_log_volume_eV": null, "least_direct_gap_slope_with_log_volume_eV": null, "hydrostatic_bulk_modulus_GPa": 36.6}, "ground_state": {"method": "r²SCAN", "program": "dft", "energy_above_hull_meV_per_atom": 60, "band_gap_eV": 2.0, "band_gap_with_spin_orbit_eV": 1.97, "magnetic_order": "none"}, "notes_on_the_results": {"notes": ["With 2% less and more volume (steps of 0.02 in ln V), and the shape and atoms relaxed, the pressure changes by +0.78 and −0.69 GPa, which is a bulk modulus of 36.6 GPa. Each 1% of volume changes a by 0.51%, b by 0.28% and c by 0.20%, and the angles too.", "The r²SCAN gap changes by +56 meV when squeezed and by −69 meV when stretched. Those make no single slope. The squeezed side alone gives a dE/d ln V of −2.82 eV and the stretched side −3.46, and neither counts as a result.", "The least direct gap changes by +59 meV when squeezed and by −72 meV when stretched. Those make no single slope. The squeezed side alone gives a dE/d ln V of −2.97 eV and the stretched side −3.60, and neither counts as a result."]}, "run_times": {"this_property": ["r²SCAN relaxation in a fixed cell, 9 runs (16 atoms, 192 k-points): from 41 s (5 steps) to 61 s (6 steps) on 16 vCPUs (AMD EPYC), summing to 7.8 min.", "r²SCAN single point with band energies, 3 runs (16 atoms, bands at 74 k-points): from 9 s (48 k-points) to 13 s (54 k-points) on 16 vCPUs (AMD EPYC), summing to 34 s.", "Together these used 2.2 vCPU-hours."]}}